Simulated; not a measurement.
{"formula": "Tl2MnPuCl8", "space_group": "P2/m", "property": "magnetic ground state among collinear orders", "method": {"name": "r²SCAN+U+rVV10 (U = 1.7 eV on Mn)", "program": "dft", "known_error": "On oxides and halides with a U in our tests, it told rightly whether a magnet has a net moment or is an antiferromagnet in 158 of 184, missed measured ordered moments by 0.3 μB on average, and gave an order to 10 of 11 that really have none."}, "notes": ["The moments are spins alone, and a site's is that within a sphere whose radius is about 0.4 of its atom's shortest bond.", "A label such as Cl2 counts that element's sites, in the structure's order.", "The values with spin–orbit coupling rest on a further run, with no atom moved and the spins started along c. All the others leave it out. A small change in an actinide's spin doesn't show that the coupling matters little.", "A partly filled 5f shell has several states in r²SCAN, and a calculation can end in one that is up to 0.1 eV per atom above the lowest, with another gap and another ranking of the magnetic orders.", "The moments on plutonium are the spins alone, without the orbital moment, which opposes the spin and is usually as large or larger. The real moments on plutonium, and their order, may be quite different, or they may vanish.", "The fillings of the 5f orbitals in these states weren't compared, so some of the difference between them may not be a coupling of the spins.", "r²SCAN puts the filled 5f levels of plutonium too high and the empty ones too low, so the real gap may be much wider than r²SCAN's, as it was by 1.5 to 2 eV in our tests of three dioxides."], "caution": "Some of these results are doubtful; see the notes after them.", "values": {"magnetic_order": "antiferromagnetic", "kind_of_order_is_decided_in_this_method": true, "net_moment_μB_per_formula_unit": 0.0, "site_moments_μB": {"Mn": [4.39, -4.39], "Pu": [3.9, -3.9], "Cl2": [0.04, -0.04], "Cl3": [0.04, -0.04]}, "with_spin_orbit": {"sizes_of_spin_moments_μB": {"Mn": 4.39, "Pu": 3.71}}, "without_it_on_the_same_k_points": {"sizes_of_spin_moments_μB": {"Mn": 4.39, "Pu": 3.9}}, "list_of_orders": [{"order": "the ground state's order (spins opposed in all of the Mn–Pu pairs at 3.98 Å, none of the Mn–Mn pairs at 6.21 Å and all at 7.22 Å)", "energy_meV_per_magnetic_atom": -27}, {"order": "spins opposed in all of the Mn–Pu pairs at 3.98 Å, all of the Mn–Mn pairs at 6.21 Å and none at 7.22 Å", "energy_meV_per_magnetic_atom": -27}, {"order": "spins opposed in all of the Mn–Pu pairs at 3.98 Å, all of the Mn–Mn pairs at 6.21 Å and all at 7.22 Å", "energy_meV_per_magnetic_atom": -24}, {"order": "Mn opposed to Pu (spins opposed in all of the Mn–Pu pairs at 3.98 Å, none of the Mn–Mn pairs at 6.21 Å and none at 7.22 Å)", "energy_meV_per_magnetic_atom": -23}, {"order": "parallel spins", "energy_meV_per_magnetic_atom": 0}]}, "structure": {"cell": {"a": 6.083, "b": 7.995, "c": 7.323, "beta": 89.79}, "sites": [["Tl", "2i", 0, 0.2305, 0], ["Mn", "1g", 0.5, 0, 0.5], ["Pu", "1h", 0.5, 0.5, 0.5], ["Cl", "2m", 0.309, 0, 0.2149], ["Cl", "2n", 0.2951, 0.5, 0.1925], ["Cl", "4o", 0.2527, 0.253, 0.6188]], "relaxed_in": "r²SCAN+U+rVV10 (U = 1.7 eV on Mn)", "starting_structure": "a calculated one from the Alexandria database"}, "ground_state": {"method": "r²SCAN+U+rVV10", "program": "dft", "energy_above_hull_meV_per_atom": 80}, "notes_on_the_results": {"notes": ["By their coarse meshes of k-points, the list's energies can be several meV off.", "Spins are opposed in all of the Mn–Pu pairs at 4.00 Å.", "This is the lowest state found from 17 collinear starts. The list's distances and energies, per Mn or Pu atom, are from rougher runs with fewer k-points, on the structure relaxed from parallel spins. With the two compared states relaxed and with the full k-points, this state lies 34 meV per Mn or Pu atom below parallel spins. The list leaves out further states, from +0.5 up.", "The electrons with a U may settle in several states, and this is the lowest that a search found in this cell."]}}